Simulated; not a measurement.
{"formula": "GaNb4S8", "space_group": "F-43m", "property": "relaxed structure and ground state", "method": {"name": "LDA", "program": "dft", "in_general": "The crystal is relaxed with density functional theory in a plane-wave PAW code, using LDA, the local density approximation, with spin. DFT starts from a learned potential's guess (PET-MAD or PET-OMat) where that lies near the starting structure, and from the starting structure too where the guess goes far. A few collinear magnetic orders are tried wherever a moment survives, and the relaxation keeps the starting symmetry unless such an order lowers it. All this is at 0 K, for perfectly ordered crystals, without zero-point energy, spin–orbit coupling, a Hubbard U or long-range dispersion forces.", "caveats": ["Its PAW files were made for PBE, and in tests two programs' LDA formation energies typically differed by 0.01 eV per atom, and by 0.02 in oxides."]}, "structure": {"cell": {"a": 9.84}, "sites": [["Ga", "4a", 0, 0, 0], ["Nb", "16e", 0.3942, 0.3942, 0.3942], ["S", "16e", 0.1334, 0.1334, 0.1334], ["S", "16e", 0.6339, 0.6339, 0.6339]], "relaxed_in": "LDA", "starting_structure": "a measured one from the Crystallography Open Database", "before_relaxation": {"space_group": "F-43m", "cell": {"a": 9.985}, "sites": [["Ga", "4a", 0, 0, 0], ["Nb", "16e", 0.3946, 0.3946, 0.3946], ["S", "16e", 0.1329, 0.1329, 0.1329], ["S", "16e", 0.6328, 0.6328, 0.6328]]}}, "values": {"volume_Å3_per_atom": 18.32, "density_g_per_cm3": 4.86, "formation_energy_eV_per_atom": -1.133, "band_gap_eV": 0.0, "magnetic_order": "none"}, "measured": ["Measured at 293 K: a = 9.985 Å (Pocha et al., Journal of the American Chemical Society, 2005; COD 4100183). The relaxed volume is 4.3% smaller. In the measured cell, the relaxed fractional coordinates put every atom within 0.02 Å of its measured place."], "notes_on_the_results": {"notes": ["Relaxed GaNb₄S₈: space group F-43m, 13 atoms in the primitive cell, 18.32 Å³ per atom, 4.86 g/cm³", "Neighbours: Ga has 4 S at 2.27 Å [GaS₄ tetrahedron]. Nb has 6 S (3 at 2.39 and 3 at 2.60 Å) and 3 Nb at 2.94 Å [NbS₆ octahedron, angles 77 to 102°]. S1 has 1 Ga at 2.27 Å and 3 Nb at 2.60 Å. S2 has 3 Nb at 2.39 Å.", "Formation energy: −1.133 eV per atom, from α-Ga (space group Cmce), bcc Nb (space group Im-3m) and orthorhombic S₈ (space group Fddd).", "Magnetism: no moments. No lower state came from starting with parallel spins.", "Band gap (LDA): none, so it is a metal. The density of states at the Fermi level, averaged over about 0.1 eV, is 0.43 per eV per atom."]}, "run_times": {"this_calculation": ["LDA single point, 5 runs (13 atoms): from 6 s (5×5×5 k-mesh, light settings) to 12 s (4×4×4 k-mesh, spin-polarised) on 4 vCPUs (Intel Xeon), summing to 45 s.", "LDA relaxation (13 atoms, 6×6×6 k-mesh, 5 steps): 20 s on 4 vCPUs (Intel Xeon).", "LDA single point with band energies (13 atoms, 6×6×6 k-mesh, bands at 45 k-points): 41 s on 4 vCPUs (Intel Xeon).", "Together these used 7.1 vCPU-minutes."]}}